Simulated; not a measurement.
{"formula": "HgCdSe2", "space_group": "P3m1", "property": "lattice thermal conductivity", "of": {"temperature_K": 600}, "method": {"name": "the phonons' Boltzmann equation with three-phonon, four-phonon and isotope scattering but none by electrons, and wave-like tunnelling between branches, on forces from r²SCAN+rVV10", "program": "The DFT code, phono3py 4.13 and FourPhonon 1.3, with our own scripts for the force constants", "known_error": "In our tests near 300 K, some in PBEsol, crystals that were too anharmonic for this method or had imaginary modes came out at 0.3 to 4 times the measured value."}, "notes": ["Hg and Cd are ordered here on sites with like surroundings, over which a real sample may mix them at random. The conductivity is the ordered model's. Scattering by disorder is left out, so the disordered alloy's may be several times lower, above all where it mixes unlike masses.", "An element's sites are numbered in the order in which the structure lists them.", "The supercells' electrons are smeared by 0.2 eV, which weakens any anomaly that comes from the Fermi surface.", "Wavevectors q are in the reciprocal axes of the conventional cell.", "The values leave out spin–orbit coupling."], "caution": "Some of these results are doubtful; see the notes after them.", "values": {"conductivity_W_per_m_K": null}, "structure": {"cell": {"a": 4.332, "c": 7.069}, "sites": [["Hg", "1a", 0, 0, 0], ["Cd", "1b", "1/3", "2/3", 0.4972], ["Se", "1a", 0, 0, 0.3769], ["Se", "1b", "1/3", "2/3", 0.8725]], "relaxed_in": "r²SCAN+rVV10", "starting_structure": "a calculated one from the Open Quantum Materials Database"}, "ground_state": {"method": "r²SCAN+rVV10", "program": "dft", "energy_above_hull_meV_per_atom": 18, "magnetic_order": "none"}, "notes_on_the_results": {"notes": ["The conductivity isn't settled, since in displacements as large as thermal motion's at 600 K the cubic forces are 37.5% of the harmonic ones, and we trust force constants of the lattice at rest only up to 30%. The fitted force constants give no imaginary phonon.", "Its phonons' widths are on average 21.1% of their frequencies, counting none as over 100%, where we trust this perturbation theory only up to 8%. Without four-phonon scattering, whose calculated rates are unsure once they are so high, the mean width would be 6.1%. The solution itself came to 0.39 W/(m K), as a mean over directions. That and the figures below may be far off, and count as no values. In our tests, crystals that were too anharmonic mostly came out at 0.4 to 0.9 times their measured conductivities, but CuI at 4 times. The force constants were fitted to the forces in 150 randomly displaced supercells, without the long-range forces of Born charges, which need a gap.", "By direction, the solution came to 0.44 W/(m K) in the plane of a and b, and 0.31 along c.", "In r²SCAN+rVV10 the crystal has no gap, or one of under 0.1 eV. Heat that electrons carry, which is most of a good metal's, is left out, and so is their scattering of phonons. In our test, InAs, InSb and black phosphorus, whose calculated gaps are under 0.1 eV, came within 13% of their measured conductivities. Cu, TiC and θ-TaN came within 15% of the lattice's part in published calculations that have that scattering, but W was 4 times as high. Al was about 2 to 3.5 times as high as published even without it. TiN, HfN, TaC and NbC, which were checked for their high values, were 4 to 9 times as high as published lattice parts.", "The heat capacity is 1.43 MJ/(m³ K). In displacements as large as classical thermal motion's, the cubic forces are 38% of the harmonic ones. The strongest bonds set that figure, which says little of a loosely held atom. Over all the modes, most of which carry little heat, the phonons' widths are on average 21.1% of their frequencies, and would be 6.1% without four-phonon scattering. Four-phonon collisions make 58% of the scattering of those that carry the heat.", "Half of the heat is carried by phonons below 42 cm⁻¹, and nine tenths below 97, in a spectrum that reaches 195 and whose widest gap runs from 121 to 136. Half is carried by free paths of over 2.1 nm, in modes that hold 3.0% of the heat capacity. Half is carried by phonons that are faster than 1.2 km/s, and half by those that live longer than 1.4 ps. These medians follow whichever modes still carry the heat, so more scattering can raise them.", "By frequency, in steps of 20 cm⁻¹ from zero, the shares of the heat are 28, 21, 20, 13, 10 and 5%, with 4% above 120. By branch, counted from the lowest at each wavevector, the first 6 carry 15, 14, 11, 15, 33 and 8%, and the other 6 together 4%.", "These are the 8 modes with the largest shares of the heat on this mesh of 3,971 wavevectors, each with its number of equivalent wavevectors, its frequency, speed and lifetime, and their joint share: branch 1 at q = (1/19, 0, 0), ×6, 6 cm⁻¹, 1.2 km/s, 87 ps, 4.8%; branch 2 at q = (1/19, 0, 0), ×6, 6 cm⁻¹, 1.2 km/s, 51 ps, 3.0%; branch 3 at q = (1/19, 0, 0), ×6, 15 cm⁻¹, 3.0 km/s, 4.4 ps, 1.5%; branch 2 at q = (1/19, 0, 1/11), ×6, 10 cm⁻¹, 1.4 km/s, 20 ps, 1.4%; branch 1 at q = (0, 1/19, 1/11), ×6, 8 cm⁻¹, 1.2 km/s, 28 ps, 1.3%; branch 2 at q = (0, 1/19, 1/11), ×6, 9 cm⁻¹, 1.4 km/s, 21 ps, 1.3%; branch 1 at q = (1/19, 0, 1/11), ×6, 8 cm⁻¹, 1.2 km/s, 24 ps, 1.1%; branch 1 at q = (0, 0, 1/11), ×2, 5 cm⁻¹, 1.2 km/s, 55 ps, 1.0%. The modes nearest Γ also stand for the longer waves that the mesh misses, so their shares, and those of the lowest frequencies, depend on the mesh. The four-phonon rates are sampled at random, so the lifetime and share of a mode that is scattered mostly that way can be far off.", "It would be 189% higher without four-phonon scattering, the same with one isotope of each element, and the same by relaxation times, which treat every collision as resisting the flow. The rise without four-phonon scattering is more than those collisions' share suggests, partly since it rests on modes with little other scattering, which are sampled coarsely. Tunnelling between modes gives 34% of it, or 0.13 W/(m K), which is left out of the shares of the heat above. Our own correction for the longest sound waves, which phono3py's mesh samples poorly, gives 5% of the conductivity. In grains of 100 nm, whose walls scatter every phonon, it is 0.37 W/(m K), or 95% as much. Of the heat in those grains, tunnelling aside, half is carried below 44 cm⁻¹ and nine tenths below 99, and the lowest three branches carry 36%. With the bulk crystal's tunnelling, the conductivity within such a grain is 0.41 W/(m K) along a, 0.41 along b and 0.29 along c. Tunnelling isn't calculated again for the mean values without four-phonon scattering, with one isotope of each element and in grains, but is held at 0.13 W/(m K).", "By the fitted force constants, the lowest optical mode at Γ is 22 cm⁻¹, moving the atoms mostly perpendicular to c, with 37% of its kinetic energy on Cd, 35% on Hg and 28% on Se (22% on Se1); and the lowest mode of the waves that double the cell, at M, is 14 cm⁻¹, moving the atoms mostly perpendicular to c, with 83% of its kinetic energy on Hg and 17% on Se (17% on Se2). Under 40 cm⁻¹ the fit can be off by tens of cm⁻¹, and can hide a weak instability.", "At 600 K its phonons are strongly damped. Heat then also shifts their frequencies, which is left out, and can change the value by a third or more.", "A separate calculation of its harmonic spectrum, by frozen waves, found no imaginary mode at its own wavevectors.", "The remaining notes are on the crystal's structure and ground state.", "In r²SCAN+rVV10, a gap as narrow as this crystal's is often half the real one, or less."]}, "run_times": {"this_property": ["Drawing of randomly displaced supercells: 1 s on 4 vCPUs (AMD EPYC).", "r²SCAN+rVV10 single point, 154 runs: from 9 s (16 atoms, 3×3×3 k-mesh) to 74 s (32 atoms, 60 k-points) on 16 vCPUs (AMD EPYC), summing to 71 min.", "phono3py and FourPhonon, phonon Boltzmann transport with three-phonon scattering and randomly sampled four-phonon processes, after a fit of force constants to given forces (4 atoms, 3,971 three-phonon q-points): 4.0 min on 16 vCPUs (Intel Xeon).", "Together these used 20 vCPU-hours."]}}